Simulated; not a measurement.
{"formula": "ZnSiO3", "space_group": "Ibam", "property": "Seebeck coefficient against doping and temperature", "of": {"carriers": "electrons"}, "method": {"name": "Boltzmann equation at a constant relaxation time, on r²SCAN's bands with spin–orbit coupling", "program": "The DFT code and BoltzTraP2 26.3.1", "known_error": "In our only tests with gaps over 1 eV in r²SCAN, on three oxides and TiCoSb, whose gaps reach 2.2 eV, it fell short of all 14 measured coefficients, typically by a third."}, "notes": ["BoltzTraP2 interpolated the bands from 99 k-points that symmetry leaves distinct, and misses further points near the edges by about 5 meV.", "Each mass is that of one parabolic band with as many electrons and the same conductivity or Seebeck coefficient.", "The values without an axis are for grains of all orientations side by side.", "While one sign of carrier conducts, the coefficient depends on how the relaxation time changes with energy, and not on its length. The second set of values has scattering in proportion to the density of states, which in doped crystals missed measurements by more, nearly always falling short, and sometimes had the wrong sign.", "The highest power factor is sought among the dopings of 10¹⁷ to 10²¹ per cm³ that give the coefficient the carriers' own sign, and leave the Fermi level within 0.5 eV of the gap.", "Doping only moves the Fermi level in the static crystal's bands, which is crude at 10²¹ per cm³. Phonon drag and polarons are left out, and whether the crystal can be so doped or so heated isn't calculated.", "The remaining notes are on the crystal's structure and ground state.", "The gap in r²SCAN is typically 20 to 30% too narrow, by our tests."], "caution": "Some of these results are doubtful; see the notes after them.", "structure": {"cell": {"a": 9.385, "b": 9.625, "c": 5.469}, "sites": [["Zn", "8g", 0, 0.1886, 0.25], ["Si", "8j", 0.2084, 0.4179, 0], ["O", "8f", 0.3347, 0, 0.25], ["O", "8j", 0.12, 0.8963, 0], ["O", "8j", 0.1189, 0.274, 0]], "relaxed_in": "r²SCAN", "starting_structure": "a calculated one from the Alexandria database"}, "values": {"net_doping_per_cm3": [1e+18, 1e+19, 1e+20, 1e+21], "seebeck_coefficient_microvolt_per_K": {"300 K": [-389, -200, -62, null], "600 K": [-480, -284, -114, null], "900 K": [-533, -337, -155, null]}, "seebeck_coefficient_with_scattering_by_density_of_states_microvolt_per_K": {"300 K": [-340, -158, -39, null], "600 K": [-431, -238, -79, null], "900 K": [-483, -288, -113, null]}, "seebeck_coefficient_by_axis_microvolt_per_K": {"a": {"300 K": [-389, -200, -62, null], "600 K": [-480, -284, -114, null], "900 K": [-533, -336, -155, null]}, "b": {"300 K": [-389, -200, -62, null], "600 K": [-479, -284, -114, null], "900 K": [-533, -336, -154, null]}, "c": {"300 K": [-390, -200, -62, null], "600 K": [-480, -285, -115, null], "900 K": [-534, -337, -156, null]}}, "conductivity_over_relaxation_time_1e18_per_ohm_m_s": {"300 K": [0.062, 0.62, 5.9, null], "600 K": [0.061, 0.6, 5.8, null], "900 K": [0.059, 0.59, 5.7, null]}, "conductivity_over_relaxation_time_by_axis_1e18_per_ohm_m_s": {"a": {"300 K": [0.062, 0.61, 5.9, null], "600 K": [0.06, 0.6, 5.8, null], "900 K": [0.059, 0.58, 5.7, null]}, "b": {"300 K": [0.06, 0.6, 5.7, null], "600 K": [0.058, 0.58, 5.6, null], "900 K": [0.057, 0.57, 5.5, null]}, "c": {"300 K": [0.065, 0.65, 6.2, null], "600 K": [0.064, 0.63, 6.1, null], "900 K": [0.062, 0.62, 6.0, null]}}, "fermi_level_above_the_conduction_band_bottom_eV": {"300 K": [-0.05, 0.02, 0.17, null], "600 K": [-0.16, -0.03, 0.15, null], "900 K": [-0.29, -0.1, 0.13, null]}, "conductivity_mass_in_electron_masses": {"300 K": [0.45, 0.46, 0.48, null], "600 K": [0.46, 0.47, 0.48, null], "900 K": [0.48, 0.48, 0.49, null]}, "seebeck_mass_in_electron_masses": {"300 K": [0.44, 0.45, 0.45, null], "600 K": [0.45, 0.45, 0.46, null], "900 K": [0.45, 0.45, 0.46, null]}, "highest_power_factor_over_relaxation_time_1e10_W_per_m_K2_s": {"300 K": 2.8, "600 K": 7.7, "900 K": 14}, "doping_at_that_power_factor_per_cm3": {"300 K": 3e+19, "600 K": 8e+19, "900 K": 1e+20}, "seebeck_coefficient_at_that_power_factor_microvolt_per_K": {"300 K": -129, "600 K": -131, "900 K": -134}, "gap_of_these_bands_eV": 4.33}, "ground_state": {"method": "r²SCAN", "program": "dft", "energy_above_hull_meV_per_atom": 39, "magnetic_order": "none"}, "notes_on_the_results": {"notes": ["The bands have a gap of 4.33 eV, against a gap of 4.34 eV without spin–orbit coupling.", "Within 0.3 eV of their bottom, the conduction bands have minima at Γ (one valley).", "A null Seebeck coefficient at one doping is where the Fermi level would lie over 0.5 eV beyond the gap, which wasn't calculated.", "The remaining notes are on the crystal's structure and ground state.", "The crystal's relaxation moved far from the starting structure.", "Another structure of this formula, a measured one (COD 2106565) in space group C2/c, lies 11 meV per atom below the crystal."]}, "run_times": {"this_property": ["r²SCAN+SOC single point with band energies, 3 runs (20 atoms, 45 k-points): from 19 s (bands at 37 k-points) to 50 s (bands at 71 k-points) on 16 vCPUs, summing to 91 s.", "BoltzTraP2, band interpolation and Boltzmann transport (20 atoms, 13 bands, 99 irreducible k-points): 4 s on 4 vCPUs (Intel Xeon).", "BoltzTraP2, band interpolation and search for valleys (20 atoms, 13 bands, 99 irreducible k-points): 3 s on 4 vCPUs (Intel Xeon).", "Together these used 25 vCPU-minutes."]}}